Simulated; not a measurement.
{"formula": "DyCrO3", "space_group": "Pnma", "property": "orbital make-up of the electronic states", "method": {"name": "r²SCAN+U (U = 1 eV on Cr), with Löwdin's projections of the states", "program": "our DFT code", "known_error": "In our tests on eleven compounds of Cr to Ni, VASP's U, which acts on other orbitals than our DFT code's, gave the d states 1 to 9 points more of the valence edge, in one made the lowest empty state another band's, and moved the d states' centre up by up to 0.4 eV and the anion's p down by up to 0.6 in the five where those were compared, while another choice of orbitals often changes a share by 10 to 60% of itself."}, "notes": ["Our DFT code projects the states on free atoms' orbitals, made orthogonal by Löwdin's method, and our own script averages over energy, so counts and shares are approximate.", "A shell's centre is the mean energy of the middle 80% of its filled states, over all its element's atoms, and its marks are the means around their 10% and 90% points. Its count includes its share of the bonds, so a formally empty shell has one too.", "What a shell has below the lowest energy that is counted, as in the 2s bands of N, O and F, is left out, so its count can be short.", "Energies are from the valence-band top, and states are counted down to −12 eV. A shell may have gaps between its marks, so its centre is a mean and needn't be a level. Weight in a distant band can pull a mark far out, and the centre too.", "The U lowers the filled states of the shell that it acts on and raises the empty ones, so these figures depend on its size.", "The shares of the highest filled and the lowest empty state are means over any states that are degenerate with them. Those within 0.3 eV can differ, since a flatter band nearby can outweigh that state.", "The rest of the states lies in shells that aren't named, such as most elements' outer s, or in no orbital, as between the atoms. Most metals' empty p shells aren't projected on, so their neighbours' counts and shares take in part of that weight.", "The d shell of Dy is wide enough to take in part of the neighbours' states, so its weight in the filled states can be too high.", "The remaining notes are on the crystal's structure and ground state.", "Dy is calculated as trivalent, with its 4f electrons held in the core, so their moment and levels are left out. Its PAW file is pslibrary's, regenerated with an added f projector that was set by agreement with VASP.", "In our tests on oxides, the gap in r²SCAN with a U missed measured ones by 0.5 eV on average, and was about as often too wide as too narrow.", "r²SCAN+U can choose the wrong magnetic order, or give one to a crystal that really has none."], "caution": "The crystal's structure or ground state is in some doubt; see the notes after the results.", "values": {"filled_shells": {"Dy 5d": {"electrons_per_atom": 1.2, "centre_eV": -3.83, "lower_mark_eV": -5.5, "upper_mark_eV": -1.7}, "Cr 3d": {"electrons_per_atom": 4.1, "centre_eV": -2.29, "lower_mark_eV": -5.1, "upper_mark_eV": -0.2}, "O 2p": {"electrons_per_atom": 5.0, "centre_eV": -3.29, "lower_mark_eV": -5.2, "upper_mark_eV": -1.4}}, "shares_within_0.3_eV_of_the_valence_band_top_percent": {"Cr 3d": 57, "O 2p": 38, "Dy 5d": 2, "the rest": 3}, "shares_within_0.3_eV_of_the_conduction_band_bottom_percent": {"Cr 3d": 81, "O 2p": 8, "Dy 5d": 3, "the rest": 9}, "shares_of_the_highest_filled_state_percent": {"Cr 3d": 55, "O 2p": 41, "Dy 5d": 2, "the rest": 2}, "shares_of_the_lowest_empty_state_percent": {"Cr 3d": 82, "Dy 5d": 5, "O 2p": 5, "the rest": 8}}, "structure": {"cell": {"a": 5.53, "b": 7.538, "c": 5.234}, "sites": [["Dy", "4c", 0.068, 0.25, 0.4815], ["Cr", "4a", 0, 0, 0], ["O", "4c", 0.4645, 0.25, 0.6069], ["O", "8d", 0.1983, 0.5546, 0.6935]], "relaxed_in": "r²SCAN+U (U = 1 eV on Cr)", "starting_structure": "a measured one from the Crystallography Open Database"}, "ground_state": {"method": "r²SCAN+U", "program": "our DFT code", "energy_above_hull_meV_per_atom": 0, "magnetic_order_without_4f_moments": "antiferromagnetic"}, "notes_on_the_results": {"notes": ["The remaining notes are on the crystal's structure and ground state.", "Learned potentials relaxed some other structures of this formula and put them higher, and DFT didn't calculate them, so one may still be lower."]}, "run_times": {"this_property": ["Our DFT code, r²SCAN+U single point with density of states (20 atoms, 100 k-points, 880-point k-mesh for the density of states, spin-polarised): 80 s on 16 vCPUs (AMD EPYC)."]}}